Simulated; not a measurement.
{"formula": "BaBi2O4", "space_group": "R-3m", "property": "Seebeck coefficient against doping and temperature", "of": {"carriers": "electrons"}, "method": {"name": "Boltzmann equation at a constant relaxation time, on r²SCAN's bands with spin–orbit coupling and without rVV10", "program": "The DFT code and BoltzTraP2 26.3.1", "known_error": "In our only tests with gaps over 1 eV in r²SCAN, on three oxides and TiCoSb, whose gaps reach 2.2 eV, it fell short of all 14 measured coefficients, typically by a third. Our checks add no k-points between the lines that a note describes, so a value can occasionally be off by several times what they show, above all where many bands cross near an edge, as in a supercell."}, "notes": ["Each mass is that of one parabolic band with as many electrons and the same conductivity or Seebeck coefficient.", "The values without an axis are for grains of all orientations side by side.", "While one sign of carrier conducts, the coefficient depends on how the relaxation time changes with energy, and not on its length. The second set of values has scattering in proportion to the density of states, which in doped crystals missed measurements by more, nearly always falling short, and sometimes had the wrong sign.", "Doping only moves the Fermi level in the static crystal's bands, which is crude at 10²¹ per cm³. Phonon drag and polarons are left out, and whether the crystal can be so doped or so heated isn't calculated.", "The remaining notes are on the crystal's structure and ground state.", "Without spin–orbit coupling, a wide gap in r²SCAN+rVV10 of an oxide of Bi is typically within about 10% of the measured edge of absorption."], "caution": "Some of these results are doubtful; see the notes after them.", "structure": {"cell": {"a": 4.024, "c": 30.299}, "sites": [["Ba", "3a", 0, 0, 0], ["Bi", "6c", 0, 0, 0.2242], ["O", "6c", 0, 0, 0.1093], ["O", "6c", 0, 0, 0.2907]], "relaxed_in": "r²SCAN+rVV10", "starting_structure": "a calculated one from the Alexandria database"}, "values": {"net_doping_per_cm3": [1e+18, 1e+19, 1e+20, 1e+21], "seebeck_coefficient_microvolt_per_K": {"300 K": [-714, -516, -319, -133], "600 K": [-778, -580, -382, -184], "900 K": [-804, -606, -408, -207]}, "seebeck_coefficient_with_scattering_by_density_of_states_microvolt_per_K": {"300 K": [-682, -484, -290, -121], "600 K": [-764, -566, -368, -176], "900 K": [-808, -609, -411, -217]}, "seebeck_coefficient_by_axis_microvolt_per_K": {"a": {"300 K": [-721, -523, -326, -137], "600 K": [-783, -584, -386, -188], "900 K": [-807, -609, -410, -210]}, "c": {"300 K": [-654, -455, -257, -67], "600 K": [-713, -514, -316, -120], "900 K": [-744, -545, -347, -147]}}, "conductivity_over_relaxation_time_1e18_per_ohm_m_s": {"300 K": [0.01, 0.1, 1.0, 9.7], "600 K": [0.0093, 0.093, 0.92, 8.9], "900 K": [0.0084, 0.084, 0.83, 8.0]}, "conductivity_over_relaxation_time_by_axis_1e18_per_ohm_m_s": {"a": {"300 K": [0.014, 0.14, 1.4, 14], "600 K": [0.013, 0.13, 1.3, 13], "900 K": [0.012, 0.12, 1.2, 12]}, "c": {"300 K": [0.0031, 0.031, 0.29, 1.8], "600 K": [0.0017, 0.017, 0.16, 1.2], "900 K": [0.0011, 0.011, 0.11, 0.89]}}, "fermi_level_above_the_conduction_band_bottom_eV": {"300 K": [-0.15, -0.09, -0.03, 0.05], "600 K": [-0.36, -0.24, -0.12, 0.02], "900 K": [-0.58, -0.4, -0.22, -0.02]}, "conductivity_mass_in_electron_masses": {"300 K": [2.8, 2.8, 2.8, 2.9], "600 K": [3.0, 3.0, 3.1, 3.2], "900 K": [3.4, 3.4, 3.4, 3.5]}, "seebeck_mass_in_electron_masses": {"300 K": [5.5, 5.5, 5.5, 5.2], "600 K": [4.5, 4.5, 4.5, 4.2], "900 K": [3.7, 3.7, 3.7, 3.4]}, "highest_power_factor_over_relaxation_time_1e10_W_per_m_K2_s": {"300 K": 18, "600 K": 30, "900 K": 35}, "doping_at_that_power_factor_per_cm3": {"300 K": 7e+20, "600 K": 1e+21, "900 K": 1e+21}, "seebeck_coefficient_at_that_power_factor_microvolt_per_K": {"300 K": -159, "600 K": -184, "900 K": -207}, "gap_of_these_bands_eV": 2.5}, "ground_state": {"method": "r²SCAN+rVV10", "program": "dft", "energy_above_hull_meV_per_atom": 96, "magnetic_order": "none"}, "notes_on_the_results": {"notes": ["The bands have a gap of 2.50 eV, against a gap of 2.59 eV without spin–orbit coupling.", "Within 0.3 eV of their bottom, the conduction bands have minima at the zone-boundary point k = (0, 0.5, 1) (3 valleys). Here k is in the reciprocal axes of the conventional cell. Valleys with a barrier of under 15 meV between them count as one. Where two bands cross, the interpolation can make the crossing look like a valley.", "The sums count the calculated bands' states within 1.2 eV of the band edges, with BoltzTraP2's limit on the Fermi function's argument (fd._FD_XMAX) set to 60. For the second set, our script finds the mean squared velocity at each energy in bins of 0.005 meV, on up to eight randomly shifted k-meshes.", "BoltzTraP2 interpolated the bands from 686 k-points that symmetry leaves distinct, and misses further points near the edges by about 1 meV. The crystal's lattice planes lie up to 10.1 Å apart, so each k-point near a band edge was put on a line of 16 across the zone, at right angles to those planes. As a check, the sums were repeated with lines of half as many, and with a Fourier series that is smoother from one line to the next, each time with other random shifts. That changes the given tables of Seebeck coefficients and conductivities by 1% or less, with a coefficient's size taken as at least 86 μV/K and at most 500.", "The highest power factor is sought among the dopings of 10¹⁷ to 10²¹ per cm³ that give the coefficient the carriers' own sign, and leave the Fermi level within 0.5 eV of the gap. At 600 and 900 K it is still rising at one of those limits.", "The remaining notes are on the crystal's structure and ground state.", "The crystal lies 96 meV per atom above another structure of this formula, one built by analogy with a form of SrBi₂O₄, in space group C2/m."]}, "run_times": {"this_property": ["r²SCAN single point, 2 runs (7 atoms): 5 s (100 k-points) and 7 s (338 k-points) on 4 vCPUs (AMD EPYC).", "r²SCAN single point with band energies, 2 runs (7 atoms, 100 k-points): 6 s (bands at 12 k-points) and 8 s (bands at 61 k-points) on 4 vCPUs (AMD EPYC).", "r²SCAN+SOC single point with band energies, 2 runs (7 atoms, 100 k-points): 11 s (bands at 42 k-points) and 18 s (bands at 128 k-points) on 16 vCPUs.", "r²SCAN+SOC single point with band energies, 3 runs (7 atoms, 100 k-points): from 77 s to 1.7 min (both of those: bands at 187 k-points) on 4 vCPUs (Intel Xeon), summing to 4.4 min.", "BoltzTraP2, band interpolation and Boltzmann transport, 3 runs (7 atoms, 5 bands): from 13 s (350 irreducible k-points) to 20 s (686 irreducible k-points) on 4 vCPUs (AMD EPYC), summing to 49 s.", "BoltzTraP2, band interpolation and search for valleys (7 atoms, 5 bands, 130 irreducible k-points): 3 s on 4 vCPUs (AMD EPYC).", "Together these used 30 vCPU-minutes."]}}